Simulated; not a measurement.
{"formula": "Pb2PtPuO6", "space_group": "C2/m", "property": "orbital make-up of the electronic states", "method": {"name": "r²SCAN+U (U = 1 eV on Pu), with Löwdin's projections of the states", "program": "dft", "known_error": "We haven't tested it with a U on an f shell, and without a U another choice of orbitals often changes a share by 10 to 60% of itself, and typically moves a centre by 0.1 eV, or by 0.3 for an early metal's d and 0.7 for a metal's p."}, "notes": ["The DFT code projects the states on free atoms' orbitals, made orthogonal by Löwdin's method, and our own script averages over energy, so counts and shares are approximate.", "A shell's centre is the mean energy of the middle 80% of its filled states, over all its element's atoms, and its marks are the means around their 10% and 90% points. Its count includes its share of the bonds, so a formally empty shell has one too.", "What a shell has below the lowest energy that is counted, as in the 2s bands of N, O and F, is left out, so its count can be short.", "Energies are from the Fermi level, and states are counted down to −12 eV, or −17 for Pb 6s. A shell may have gaps between its marks, so its centre is a mean and needn't be a level. Weight in a distant band can pull a mark far out, and the centre too.", "The U lowers the filled states of the shell that it acts on and raises the empty ones, so these figures depend on its size.", "In reality the 5f states of Pu are much changed by spin–orbit coupling and by correlation, which are left out, so their figures are only a rough guide.", "Densities of states are of both spins, and are converged to about 5%, except beside narrow peaks and in dips. Those at the Fermi level are averaged over about 0.1 eV, so beside a steep edge they take in its tail.", "The rest of the states lies in shells that aren't named, such as most elements' outer s, or in no orbital, as between the atoms. Most metals' empty p shells aren't projected on, so their neighbours' counts and shares take in part of that weight.", "The d shell of Pu is wide enough to take in part of the neighbours' states, so its weight in the filled states and at the Fermi level can be too high.", "These states are calculated without spin–orbit coupling, which would split Pb 6p and Pt 5d.", "The remaining notes are on the crystal's structure and ground state.", "r²SCAN+U can choose the wrong magnetic order, or give one to a crystal that really has none."], "caution": "The crystal's structure or ground state is in some doubt; see the notes after the results.", "structure": {"cell": {"a": 11.31, "b": 5.619, "c": 5.336, "beta": 113.8}, "sites": [["Pb", "4i", 0.2405, 0, 0.7104], ["Pt", "2a", 0, 0, 0], ["Pu", "2d", 0, 0.5, 0.5], ["O", "4i", 0.3329, 0, 0.2167], ["O", "8j", 0.0896, 0.2411, 0.284]], "relaxed_in": "r²SCAN+U (U = 1 eV on Pu)", "starting_structure": "a calculated one from the Alexandria database"}, "values": {"filled_shells": {"Pb 6s": {"electrons_per_atom": 1.8, "centre_eV": -6.43, "lower_mark_eV": -8.4, "upper_mark_eV": -1.5}, "Pb 6p": {"electrons_per_atom": 0.9, "centre_eV": -4.03, "lower_mark_eV": -6.1, "upper_mark_eV": -1.1}, "Pt 5d": {"electrons_per_atom": 8.0, "centre_eV": -2.85, "lower_mark_eV": -6.1, "upper_mark_eV": -0.5}, "Pu 6d": {"electrons_per_atom": 1.5, "centre_eV": -4.99, "lower_mark_eV": -8.1, "upper_mark_eV": -2.5}, "Pu 5f": {"electrons_per_atom": 4.9, "centre_eV": -2.05, "lower_mark_eV": -4.2, "upper_mark_eV": -0.9}, "O 2p": {"electrons_per_atom": 4.7, "centre_eV": -3.73, "lower_mark_eV": -6.2, "upper_mark_eV": -1.4}}, "states_at_the_fermi_level_per_eV_per_atom": 0.11, "mean_states_per_eV_per_atom_in_ranges_from_the_fermi_level": {"−1.5 to 0 eV": 0.59, "−0.3 to 0 eV": 0.24, "0 to 0.3 eV": 0.26, "0 to 1.5 eV": 0.18}, "shares_at_the_fermi_level_percent": {"O 2p": 41, "Pt 5d": 37, "Pu 5f": 9, "Pb 6s": 5, "Pb 6p": 4, "Pu 6d": 1, "the rest": 2}, "states_at_the_fermi_level_per_eV_per_atom_of_its_element": {"Pb 6s": 0.027, "Pb 6p": 0.024, "Pt 5d": 0.4, "Pu 6d": 0.01, "Pu 5f": 0.1, "O 2p": 0.075}}, "ground_state": {"method": "r²SCAN+U", "program": "dft", "energy_above_hull_meV_per_atom": 149, "magnetic_order": "antiferromagnetic"}, "notes_on_the_results": {"notes": ["Within 1.5 eV of the Fermi level the density of states, per eV and atom and averaged over about 0.1 eV, is highest (1.02) at −1.35 eV. Unaveraged, it is under 0.002, as in a gap or a very light band, from about +0.52 to +1.17 eV.", "The remaining notes are on the crystal's structure and ground state.", "The ground state's moments on plutonium are the spins alone, without the orbital moments that spin–orbit coupling brings. The real moments on plutonium, and their order, may be quite different, or they may vanish.", "In its magnetic order, a distortion shifts atoms by up to 0.01 Å, which is averaged out in the structure that is given.", "The electrons with a U may settle in several states, and this is the lowest that a search found in this cell.", "The crystal comes out as a metal with its U, which suits insulators: a U favours moments, and an order of charges or orbitals that would open a gap can be missed.", "Spin–orbit coupling takes the ground state's density of states at the Fermi level from 0.11 to 0.18 per eV per atom."]}, "run_times": {"this_property": ["r²SCAN+U single point with density of states (20 atoms, 180 k-points, 1,089-point k-mesh for the density of states, spin-polarised): 4.1 min on 16 vCPUs (Intel Xeon)."]}}